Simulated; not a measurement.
{"formula": "Mn2IrBr8", "space_group": "C2/m", "property": "relaxed structure and formation energy", "method": {"name": "r²SCAN+U+rVV10 (U = 1.7 eV on Mn)", "program": "The DFT code, and the DFT code for spin–orbit coupling, in r²SCAN's locally collinear form", "known_error": "On oxides and halides with a U in our tests, it missed measured formation enthalpies by 0.03 eV per atom and volumes by 2% on average. Its competing phases and elements may have used any of our builds. Put on one zero, their energies agreed within 0.13 meV per atom in nine of ten, but about one magnetic run in fifty ended in another state."}, "notes": ["The hull is built from a list of measured and predicted phases of these elements, in the same method. Most of those were relaxed by a learned potential and then loosely by DFT, which in a few left the potential's cell as it was.", "The energies of the metals with a U, and of O₂, F₂ and Cl₂, each have a shift that is fitted to measured formation enthalpies.", "The states at the Fermi level are averaged over about 0.1 eV.", "A label such as Br1 counts that element's sites, in the structure's order.", "The formation energy is relative to Mn's fitted energy, fcc Ir and solid Br₂.", "Our list of phases has no other structure of this formula, so none was compared.", "The magnetic orders were compared without spin–orbit coupling, which is strong on Ir, and can change which is lowest.", "r²SCAN+U+rVV10 can choose the wrong magnetic order, or give one to a crystal that really has none."], "caution": "Some of these results are doubtful; see the notes after them.", "structure": {"cell": {"a": 12.062, "b": 7.662, "c": 6.515, "beta": 91.35}, "sites": [["Mn", "4h", 0, 0.2682, 0.5], ["Ir", "2a", 0, 0, 0], ["Br", "4i", 0.1203, 0, 0.6928], ["Br", "4i", 0.3655, 0, 0.3512], ["Br", "8j", 0.1172, 0.228, 0.1634]], "relaxed_in": "r²SCAN+U+rVV10 (U = 1.7 eV on Mn)", "before_relaxation": {"source": "a calculated one from the Alexandria database", "space_group": "C2/m", "cell": {"a": 14.642, "b": 7.921, "c": 6.48, "beta": 90.36}, "sites": [["Mn", "4i", 0.1532, 0, 0.4299], ["Ir", "2a", 0, 0, 0], ["Br", "4i", 0.1505, 0, 0.8161], ["Br", "4i", 0.3132, 0, 0.3809], ["Br", "8j", 0.0628, 0.2224, 0.2385]]}}, "values": {"formation_energy_eV_per_atom": -0.807, "energy_above_hull_meV_per_atom": 21, "band_gap_eV": 0.0, "states_at_fermi_level_per_eV_per_atom": 0.25, "unenhanced_sommerfeld_coefficient_mJ_per_K2_per_mol_of_atoms": 0.59, "density_g_per_cm3": 5.19, "volume_Å3_per_atom": 27.36, "magnetic_order": "ferrimagnetic", "kind_of_order_is_decided_in_this_method": true, "net_moment_μB_per_formula_unit": 9.0, "formation_energy_with_spin_orbit_eV_per_atom": -0.809, "band_gap_with_spin_orbit_eV": 0.0, "states_at_fermi_level_with_spin_orbit_per_eV_per_atom": 0.15, "dimensions_of_bonding": 2, "is_polar": false, "nearest_neighbours_Å": {"Ir–Br": 2.47, "Mn–Br": 2.58}, "neighbours": {"Mn": "6 Br (2 at 2.58, 2 at 2.65 and 2 at 2.80 Å) [MnBr₆ octahedron, angles 80 to 96°]", "Ir": "6 Br (4 at 2.47 and 2 at 2.50 Å) [IrBr₆ octahedron]", "Br1": "1 Ir at 2.50 Å and 2 Mn at 2.80 Å", "Br2": "2 Mn at 2.58 Å (87° apart)", "Br3": "1 Ir at 2.47 Å and 1 Mn at 2.65 Å (Ir–Br–Mn 97°)"}, "shortest_distances_of_other_pairs_Å": {"Mn–Mn": 3.55, "Mn–Ir": 3.85}, "lowest_mixture_of_other_formulas": [{"formula": "MnBr2", "space_group": "P-3m1", "share_of_atoms": 0.545, "formation_energy_eV_per_atom": -1.26}, {"formula": "IrBr3", "space_group": "Fddd", "share_of_atoms": 0.364, "formation_energy_eV_per_atom": -0.388, "structure_is_by_analogy": true}, {"formula": "Br2", "share_of_atoms": 0.091}], "energy_above_that_mixture_meV_per_atom": 21}, "notes_on_the_results": {"notes": ["DFT reaches this structure both by itself and after a learned potential has taken the relaxation's first steps. No distortion of lower symmetry was looked for, except any that an order of spins or orbitals brings, so the crystal may be unstable against one.", "The values with spin–orbit coupling rest on a further run, with no atom moved and the spins started along c. All the others leave it out. The states vary steeply with energy near the Fermi level, so their average can be far from the density at that level itself.", "Through its 6 Br, Mn shares edges with 2 Mn and 2 Ir. Through its 6 Br, Ir shares edges with 4 Mn.", "The strongest bonds, judged by their lengths, form layers, and the shortest contact between those is Br–Br at 3.65 Å.", "Occupations of the d shells' natural orbitals, out of 1 for each spin, with U = 1.7 eV on Mn: Mn, majority 1.00 × 3, 0.99, 0.98 and minority 0.11 × 2, 0.03 × 2, 0.02.", "The electrons with a U may settle in several states, and this is the lowest that a search found in this cell.", "Its Fermi level lies about 0.3 eV below a gap of about 1.7 eV, with 1 hole between them for every 11 atoms.", "The crystal comes out as a metal with its U, which suits insulators: a U favours moments, and an order of charges or orbitals that would open a gap can be missed.", "That build's U acts on slightly different orbitals, and its runs started from the ground state's moments, but not from its filling of the orbitals. With the coupling, single spins ended up to 27° from their starting order and axis, so its changes include that. The spins' common axis was held where it started, and another may be lower in energy. Of the runs with and without the coupling, the DFT code warned, as it usually does for a metal with a U, that a state with another order of spins, orbitals or charges may be lower and have a gap.", "With spin–orbit coupling, Ir's spin density can point many ways within each atom, and r²SCAN has no unique form for that. The run with it takes the locally collinear form, which follows the spin's direction at each point. The gap and Ir's spin can depend strongly on that choice, and on the code. The projected form, which is the DFT code's default and takes only the spin along one axis, tends to give narrower gaps, and the multicollinear form wider ones. None is known to be the most accurate. We haven't tested this form's energies or densities of states against another code."]}, "run_times": {"relaxation_and_ground_state": ["The learned potential PET-OMat, first guess at the structure, which DFT may not use (11 atoms): 12 s on 4 vCPUs (AMD EPYC).", "r²SCAN+U+rVV10 single point, 3 runs (11 atoms, 30 k-points, spin-polarised): 25 to 35 s each on 4 vCPUs (Intel Xeon), summing to 85 s.", "r²SCAN+U+rVV10 single point, 53 runs (spin-polarised): from 7 s (11 atoms, 48 k-points, light settings) to 63 s (11 atoms, 336 k-points) on 16 vCPUs (Intel Xeon), summing to 16 min.", "r²SCAN+U+rVV10 search for the lowest filling of the orbitals, 4 runs (spin-polarised, light settings): from 34 s (11 atoms, 8 k-points) to 65 s (22 atoms, 4 k-points) on 4 vCPUs (Intel Xeon), summing to 3.1 min.", "r²SCAN+U+rVV10 relaxation, 21 runs (spin-polarised): from 18 s (11 atoms, 48 k-points, 2 steps) to 9.3 min (22 atoms, 144 k-points, 12 steps) on 16 vCPUs (Intel Xeon), summing to 39 min.", "r²SCAN+U+rVV10 single point (11 atoms, 30 k-points, spin-polarised): 2.3 min on 4 vCPUs (Intel Xeon).", "r²SCAN+U+rVV10 single point, 3 runs (spin-polarised, light settings): from 12 s (11 atoms, 60 k-points) to 50 s (22 atoms, 24 k-points) on 16 vCPUs, summing to 78 s.", "r²SCAN+U+rVV10 single point with band energies, 3 runs (11 atoms, 336 k-points, spin-polarised): from 74 s (bands at 15 k-points) to 2.0 min (bands at 409 k-points) on 16 vCPUs (Intel Xeon), summing to 4.6 min.", "r²SCAN+U+rVV10 single point (11 atoms, 64 k-points, with the density of states on a finer mesh, spin-polarised): 57 s on 16 vCPUs (Intel Xeon).", "r²SCAN+U+rVV10+SOC single point (11 atoms, 64 k-points, with the density of states on a finer mesh): 4.8 min on 16 vCPUs (Intel Xeon).", "Together these used 18 vCPU-hours."]}}